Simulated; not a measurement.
{"formula": "Y2PdAl", "space_group": "Fm-3m", "property": "optical response and colour of a metal", "method": {"name": "r²SCAN", "program": "dft", "known_error": "In our tests on 21 metals, its reflectance near 633 nm missed the measured one by 4 percentage points in the median, but by 19 to 28 in copper, TiN and AuAl₂, and in an earlier test by 38 in VN."}, "notes": ["The spectrum is that of independent particles, without local fields or spin–orbit coupling. The free electrons' damping isn't calculated, but taken as 0.1 eV. The transitions between bands are smeared by 0.1 eV, and their lifetimes, which would smooth peaks and dips, are left out.", "A reflectance is a flat surface's at normal incidence, and the colour is that of its mirror reflection in daylight. They and ε are means over polarisations. The film is free-standing and has that mean ε, and the sunlight is AM1.5G. The sphere is far smaller than the wavelength, and a value for a range is a mean over photon energy. The dip is the lowest clear local minimum from 390 to 750 nm, and its place is only rough.", "The lowest plasmon is taken as the first energy at which ε₁ rises through zero with an ε₂ under 2, or under 5 if that zero is sharp. The strongest peak of energy loss can lie far higher. Over 8 eV ε₁ often grazes zero, so the plasmon can be many eV wide, and another zero could have counted. Its energy hasn't been tested against measurement."], "caution": "The crystal's structure or ground state is in some doubt; see the notes after the results.", "values": {"unscreened_plasma_energy_of_free_electrons_eV": 4.87, "lowest_plasmon_eV": 12.1, "interband_onset_eV": null, "reflectance_percent": {"450 nm": 33, "550 nm": 39, "633 nm": 45, "650 nm": 46}, "permittivity_at_633_nm": {"ε1": -0.63, "ε2": 11}, "dip_in_reflectance": {"wavelength_nm": 420, "reflectance_percent": 31}, "interband_ε2": {"0.5 eV": 40, "0.75 eV": 17, "1 eV": 9.5, "1.25 eV": 9.7, "1.5 eV": 12, "2 eV": 11, "3 eV": 7.5, "5 eV": 7.5}, "plasmonic_quality_−ε1/ε2_at_633_nm": 0.06, "colour_CIELAB": {"L*": 69, "a*": 4, "b*": 9, "C*": 10}, "sunlight_absorbed_by_an_opaque_piece_percent": 48, "daylight_through_a_10_nm_film_percent": 44, "absorption_of_a_small_sphere_in_water_um2_per_um3": {"400 to 700 nm": 21, "700 to 1350 nm": 11}, "mean_interband_ε2_from_800_to_2500_nm": 15}, "structure": {"cell": {"a": 7.151}, "sites": [["Y", "8c", 0.25, 0.25, 0.25], ["Pd", "4a", 0, 0, 0], ["Al", "4b", 0.5, 0.5, 0.5]], "relaxed_in": "r²SCAN", "starting_structure": "a calculated one from the Alexandria database"}, "ground_state": {"method": "r²SCAN", "program": "dft", "energy_above_hull_meV_per_atom": 98, "magnetic_order": "none"}, "notes_on_the_results": {"notes": ["The mean ε₁ first rises through zero at 2.22 eV, but with an ε₂ of 8.9 that is too damped to count as a plasmon. The lowest zero that is sharp, or has little loss, is the plasmon at 12.10 eV.", "Up to 8 eV, the mean ε₂ of the transitions between bands has local peaks of 12 at 1.6 eV and 15 at 3.8 eV. It is already over 1 at 0.3 eV, the lowest energy that is looked at, so no onset is given. A clear window, in which it stays under 1 just above the plasmon, is looked for only where the plasmon lies under 5 eV.", "Between 0.5 and 5 eV, a small sphere of it in water absorbs with its most prominent peak at 2.32 eV, where its cross-section for each volume is 24 μm² per μm³ and ε is 0.73 + 8.2i. By 5 eV that cross-section has risen further, to 71. The sphere's plasmon needs ε₁ near −3.5 and a small ε₂.", "The remaining notes are on the crystal's structure and ground state.", "Another structure of this formula, one from Alexandria in space group P4/mmm, lies 53 meV per atom below the crystal."]}, "run_times": {"this_property": ["r²SCAN single point with independent-particle optics (4 atoms, 9×9×9 k-mesh, 64 bands, k·p interpolation between the k-points): 29 s on 4 vCPUs (Intel Xeon)."]}}